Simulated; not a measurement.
{"formula": "Rb3Zn2CoF9", "space_group": "P-3m1", "property": "effective masses", "method": {"name": "r²SCAN+U without spin–orbit coupling or phonons, as the bare bands' conductivity masses, averaged over each edge's carriers at 300 K", "program": "The DFT code and BoltzTraP2 26.3.1"}, "notes": ["A carrier's mass is the harmonic mean over directions.", "The distance to the next band is the least at one k-point, among the states within 0.1 eV of the edge.", "The masses are averaged over magnetic domains.", "The moments are held in their order, which a real crystal may have lost at 300 K. Another order, even of nearly the same energy, can halve or double a heavy mass.", "Values are capped at 50 mₑ. A heavier mass is only rough, and the interpolation's noise can make it far too light.", "These masses can depend strongly on the U, and with the same U two codes differed by a quarter in one of our tests. Real carriers in such a crystal may hop as small polarons, which are left out.", "The remaining notes are on the crystal's structure and ground state.", "In our tests on five chlorides and bromides, the gap in r²SCAN with a U was up to 1.5 eV too narrow. We have tested no fluoride, whose gap may be several eV too narrow.", "r²SCAN+U can choose the wrong magnetic order, or give one to a crystal that really has none."], "caution": "Some of these results are doubtful; see the notes after them.", "values": {"electron_mass_mₑ": "over 50", "electron_masses_by_direction_mₑ": {"in the ab plane": "over 50", "along c": "over 50"}, "electron_density_of_states_mass_mₑ": 25, "effective_density_of_conduction_states_at_300_K_per_cm3": 3.2e+21, "distance_to_the_next_conduction_band_of_its_spin_eV": 0.24, "hole_mass_mₑ": "over 50", "hole_masses_by_direction_mₑ": {"in the ab plane": 43, "along c": "over 50"}, "hole_density_of_states_mass_mₑ": 26, "effective_density_of_valence_states_at_300_K_per_cm3": 3.2e+21, "distance_to_the_next_valence_band_of_its_spin_eV": 0.0}, "structure": {"cell": {"a": 5.818, "c": 7.121}, "sites": [["Rb", "1a", 0, 0, 0], ["Rb", "2d", "1/3", "2/3", 0.3335], ["Zn", "2d", "1/3", "2/3", 0.8338], ["Co", "1b", 0, 0, 0.5], ["F", "3e", 0.5, 0, 0], ["F", "6i", 0.1675, 0.8325, 0.6669]], "relaxed_in": "r²SCAN+U (U = 2.3 eV on Co)", "starting_structure": "a calculated one from the Alexandria database"}, "ground_state": {"method": "r²SCAN+U", "program": "dft", "energy_above_hull_meV_per_atom": 1, "magnetic_order": "antiferromagnetic"}, "notes_on_the_results": {"notes": ["Electrons: 390 mₑ in the ab plane and 4500 along c, with a harmonic mean of 550. Their density-of-states mass, with all bands and valleys, is 25.2 mₑ. At the edge's own wavevector, the next band of its spin lies 0.24 eV higher. Among the states within 0.1 eV of the edge, that vertical distance is no smaller.", "Holes: 42.6 mₑ in the ab plane and 690 along c, with a harmonic mean of 62. Their density-of-states mass, with all bands and valleys, is 25.5 mₑ. At the edge's own wavevector, the next band of its spin lies 0.05 eV lower. Among the states within 0.1 eV of the edge, that vertical distance falls to zero.", "The magnetic cell is twice as large as the crystal's primitive cell. That folds the bands, so the next band can be the same one, brought from another wavevector."], "on_the_method": {"known_error": "We have no test on magnets or on bands as narrow as its electrons' and holes', whose masses depend strongly on the functional and the U, and whose real carriers often hop as small polarons."}}, "run_times": {"this_property": ["r²SCAN+U single point with band energies, 8 runs (30 atoms, 144 k-points, spin-polarised): from 21 s (bands at 40 k-points) to 2.7 min (bands at 160 k-points) on 16 vCPUs, summing to 8.5 min.", "BoltzTraP2, band interpolation and Boltzmann transport (30 atoms, 10 bands, 102 irreducible k-points): 3 s on 4 vCPUs (AMD EPYC).", "Together these used 2.3 vCPU-hours."]}}